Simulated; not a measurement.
{"material": "amorphous SiO₂/largely crystalline HfO₂ with an oxide layer of 50% Ca and 50% Ga", "family": "dipole layers between amorphous silica and largely crystalline hafnia", "design": {"dopant": "Ca", "codopant": "Ga", "share": 50}, "added_cations_1e14_per_cm2": {"Ca": 3.63, "Ga": 3.63}, "method": "Learned potentials made this structure. NEP89 quenched the two films, and PET-MAD relaxed them, and then, with every mass set to 25 u, melted the middle of the stack at 5000 K, held it at 3200 K for 4.5 ps, cooled it to 1400 K in 9 ps and then to 100 K, and relaxed it. r²SCAN at 500 eV (PAW, Γ point, dipole correction) then relaxed it for up to 12 steps, towards 0.12 eV/Å. Atoms tagged 0 stayed where the potentials put them, and those tagged 2 moved as one body. The undoped stacks' and crystalline oxides' values were calculated beforehand in the DFT code, with the same PAW files. A threshold shift is the vacuum step of a blank, which is the same stack with a layer of HfO₂, less this stack's.", "check_against_measurements": "This method missed its check: for six elements, differences between mean shifts were 0.32 V off, where 0.25 was allowed and predicting no change gives 0.44. That supports a large change's direction, and not its size. The other quantities are unchecked. No measured shift was compared for Ca. No measured shift was compared for Ga.", "limits": "There is no silicon channel, gate metal or fixed charge, and the layer was put at the interface by hand. The potentials have no explicit long-range electrostatics. PET-MAD's energies favour large dipoles more than r²SCAN's do, so it probably exaggerates differences between layers. The slab's free faces can set its gap. The melt's height is fixed by an assumed volume for each oxide, which the added thickness mostly repeats.", "note": "This is one small glass. Its step scatters from glass to glass by 0.6 to 1.2 V, depending on the layer, so only the mean of many is a prediction. A state's shares are as the DFT code divides it among the atoms, and another division would give other shares.", "zero_of_the_shifts": "The blank only adds HfO₂ to HfO₂, which should shift nothing, yet its vacuum step lies 0.26 ± 0.05 V from that of the stack with no layer, for an unknown cause. So the zero of these shifts is unsure by about that much, and those from the blank were mostly more negative than the measured ones.", "threshold_shift_of_all_cells_V": {"mean": -0.454, "standard_error": 0.081, "cells": 127, "mean_from_the_stack_with_no_layer": -0.193}, "r2SCAN": {"vacuum_step_hafnia_less_silica_eV": -1.015, "slab_gap_eV": 4.488, "highest_filled_state_shares": {"Si": 0.0, "O": 0.95, "Hf": 0.05, "Ga": 0.0, "Ca": 0.0}, "lowest_empty_state_shares": {"Si": 0.04, "O": 0.57, "Hf": 0.2, "Ga": 0.09, "Ca": 0.1}, "threshold_shift_V": -0.838, "largest_force_left_eV_per_angstrom": 0.138, "dopants": {"Ca": {"effective_coordination_number": 5.15, "oxygen_bond_angstrom": 2.354, "share_of_its_oxygens_on_Si": 0.39, "share_of_its_oxygens_on_Hf": 0.61}, "Ga": {"effective_coordination_number": 3.88, "oxygen_bond_angstrom": 1.847, "share_of_its_oxygens_on_Si": 0.4, "share_of_its_oxygens_on_Hf": 0.47}}, "Si_O_Si_bridges": 44, "oxygens_on_one_Si": 8, "O_O_bonds": 0}, "structure_from_the_learned_potentials": {"cell_angstrom": [10.5, 10.5, 28.0], "elements": "Si Si Si O O O O O Si O O O O O O O O O Si O Si O O O Si O O O O O Si O Si O O Si Si O Si Si Si O O O Si O O O Si O O Si O Si Si O O O O O O O O Si O O O Si Si O Si Si Hf O O Hf Hf O Hf O O O O O O Hf O Hf O Hf Hf O O Hf Hf O O O O Hf O O Hf O O O O Hf Hf Hf O Hf O O O O O Hf O O O O O Hf O Hf Hf O Hf O O O Hf O Hf O O O O O Hf O O O Ga O Ca O Ga Ga Ca Ga O Ca O O O O O O O Ca", "tags": "101000110010010110110100101010110101100011110110011011010001100101011000122122212221121222221212122211121121112211112121112121221111222221211121111111111111111111", "positions_angstrom": [[4.991, 8.147, 11.218], [5.356, 6.507, 5.683], [5.448, 1.746, 9.106], [4.18, 5.397, 5.522], [1.628, 4.806, 5.45], [1.114, 8.47, 7.617], [4.392, 2.547, 10.064], [5.858, 4.252, 12.03], [8.049, 5.33, 5.895], [6.78, 2.412, 8.348], [0.21, 0.879, 10.468], [6.089, 2.103, 5.831], [2.906, 4.525, 7.746], [4.236, 3.962, 14.252], [0.042, 10.028, 5.818], [8.336, 3.538, 11.482], [5.39, 6.708, 11.862], [6.75, 5.894, 5.09], [3.105, 5.561, 8.972], [5.895, 9.274, 11.972], [1.043, 8.726, 6.025], [5.396, 8.121, 9.633], [2.514, 9.02, 5.466], [9.442, 9.755, 8.151], [0.493, 1.946, 9.264], [4.476, 9.098, 7.369], [3.425, 8.34, 11.464], [7.927, 3.803, 6.403], [2.749, 0.42, 10.619], [8.487, 1.21, 6.6], [9.525, 4.113, 10.574], [1.907, 2.643, 9.594], [0.017, 8.71, 8.775], [0.249, 4.636, 11.554], [3.513, 2.834, 5.809], [2.968, 2.055, 10.69], [7.48, 1.582, 14.232], [0.571, 7.324, 5.364], [4.574, 1.642, 6.182], [4.758, 7.742, 8.203], [7.402, 4.238, 12.595], [8.792, 0.754, 14.794], [5.998, 0.747, 10.314], [7.604, 3.219, 13.923], [0.358, 5.767, 5.804], [9.86, 3.044, 9.436], [0.846, 8.99, 10.121], [5.62, 6.753, 7.266], [9.351, 6.058, 8.329], [1.804, 5.707, 9.921], [8.869, 5.244, 9.628], [4.083, 9.208, 5.788], [4.419, 5.216, 9.891], [1.629, 5.574, 11.53], [9.804, 0.37, 7.022], [9.637, 7.432, 9.127], [4.896, 7.964, 5.064], [0.142, 5.61, 7.424], [4.504, 1.344, 7.787], [7.197, 0.895, 12.77], [3.138, 5.226, 12.094], [0.369, 1.413, 7.727], [4.37, 0.25, 5.365], [4.688, 5.284, 11.511], [9.456, 5.36, 5.068], [1.163, 6.872, 12.418], [3.315, 7.041, 8.37], [1.294, 10.278, 11.004], [5.875, 0.417, 11.938], [8.207, 6.273, 7.215], [3.06, 4.377, 6.123], [7.349, 2.369, 6.812], [6.531, 7.612, 17.049], [9.878, 5.129, 22.88], [6.381, 7.936, 22.935], [8.172, 10.073, 18.849], [1.131, 9.087, 22.504], [9.88, 10.379, 22.881], [8.129, 3.836, 22.509], [6.381, 3.63, 18.892], [1.13, 7.617, 21.114], [1.128, 5.093, 20.922], [2.878, 5.129, 22.876], [2.65, 2.553, 12.18], [8.183, 0.982, 17.44], [2.88, 1.253, 21.406], [2.92, 1.503, 15.278], [8.132, 9.086, 22.509], [6.377, 2.686, 22.936], [6.379, 1.25, 21.411], [1.129, 3.837, 22.504], [8.127, 2.365, 21.122], [8.2, 3.486, 17.077], [2.88, 6.503, 21.406], [8.049, 4.877, 18.764], [4.638, 10.342, 20.923], [6.486, 8.908, 18.77], [2.881, 7.939, 22.931], [4.635, 5.093, 20.924], [4.63, 3.837, 22.506], [4.648, 0.743, 17.314], [2.877, 6.234, 19.291], [1.169, 10.107, 18.806], [8.13, 7.616, 21.12], [0.965, 0.846, 17.172], [8.362, 6.284, 17.238], [8.129, 5.09, 20.926], [2.792, 7.43, 17.615], [9.989, 7.501, 17.737], [2.814, 2.114, 17.32], [4.632, 7.617, 21.118], [9.877, 1.251, 21.408], [2.886, 8.921, 19.056], [2.907, 3.641, 18.91], [1.15, 8.699, 17.197], [6.312, 6.178, 19.045], [8.129, 10.341, 20.926], [6.375, 2.062, 17.47], [6.379, 5.127, 22.883], [9.944, 1.006, 19.293], [3.851, 5.744, 17.07], [1.054, 6.18, 17.34], [1.128, 10.342, 20.922], [9.861, 2.254, 17.677], [9.883, 7.938, 22.932], [4.688, 9.928, 18.815], [4.633, 9.087, 22.506], [1.127, 2.366, 21.114], [1.162, 4.754, 18.782], [2.808, 8.749, 14.587], [6.362, 0.919, 19.25], [9.859, 6.234, 19.313], [6.381, 6.5, 21.41], [4.63, 2.367, 21.116], [9.879, 6.502, 21.407], [6.38, 10.377, 22.884], [2.881, 10.379, 22.874], [9.842, 3.724, 19.052], [2.878, 2.689, 22.93], [4.575, 8.4, 17.206], [4.606, 4.77, 18.771], [2.797, 0.982, 19.127], [9.88, 2.688, 22.933], [9.937, 8.952, 19.16], [8.34, 9.479, 15.301], [6.611, 8.843, 15.419], [9.435, 7.394, 12.697], [8.045, 5.618, 13.133], [2.331, 8.316, 12.906], [4.71, 4.776, 15.722], [4.652, 10.118, 15.129], [3.62, 2.331, 13.731], [6.349, 1.506, 15.396], [8.125, 5.019, 15.357], [1.08, 3.343, 17.198], [4.672, 0.909, 12.928], [1.16, 9.813, 12.55], [9.672, 8.467, 14.604], [8.458, 8.822, 17.132], [6.165, 5.886, 15.915], [4.675, 3.331, 17.054], [1.033, 10.097, 15.019]]}, "structure_after_r2SCAN": {"cell_angstrom": [10.5, 10.5, 28.0], "elements": "Si Si Si O O O O O Si O O O O O O O O O Si O Si O O O Si O O O O O Si O Si O O Si Si O Si Si Si O O O Si O O O Si O O Si O Si Si O O O O O O O O Si O O O Si Si O Si Si Hf O O Hf Hf O Hf O O O O O O Hf O Hf O Hf Hf O O Hf Hf O O O O Hf O O Hf O O O O Hf Hf Hf O Hf O O O O O Hf O O O O O Hf O Hf Hf O Hf O O O Hf O Hf O O O O O Hf O O O Ga O Ca O Ga Ga Ca Ga O Ca O O O O O O O Ca", "tags": "101000110010010110110100101010110101100011110110011011010001100101011000122122212221121222221212122211121121112211112121112121221111222221211121111111111111111111", "positions_angstrom": [[4.973, 8.031, 11.239], [5.356, 6.507, 5.683], [5.479, 1.691, 9.056], [4.18, 5.397, 5.522], [1.628, 4.806, 5.45], [1.114, 8.47, 7.617], [4.49, 2.504, 10.053], [5.871, 4.143, 11.703], [8.049, 5.33, 5.895], [6.78, 2.412, 8.348], [0.305, 0.965, 10.466], [6.089, 2.103, 5.831], [2.906, 4.525, 7.746], [4.38, 3.837, 13.763], [0.042, 10.028, 5.818], [8.336, 3.314, 11.241], [5.315, 6.592, 11.904], [6.75, 5.894, 5.09], [3.06, 5.567, 8.953], [5.936, 9.161, 11.9], [1.043, 8.726, 6.025], [5.383, 8.022, 9.654], [2.514, 9.02, 5.466], [9.442, 9.755, 8.151], [0.568, 1.982, 9.21], [4.476, 9.098, 7.369], [3.425, 8.3, 11.528], [7.927, 3.803, 6.403], [2.806, 0.36, 10.397], [8.487, 1.21, 6.6], [9.53, 4.06, 10.486], [2.027, 2.616, 9.383], [0.017, 8.71, 8.775], [0.221, 4.533, 11.515], [3.513, 2.834, 5.809], [3.021, 1.998, 10.508], [7.41, 1.574, 13.925], [0.571, 7.324, 5.364], [4.574, 1.642, 6.182], [4.758, 7.742, 8.203], [7.384, 4.117, 12.27], [8.72, 0.736, 14.458], [5.958, 0.537, 10.11], [7.576, 3.198, 13.65], [0.358, 5.767, 5.804], [9.985, 3.135, 9.279], [0.786, 9.015, 10.144], [5.62, 6.753, 7.266], [9.351, 6.058, 8.329], [1.722, 5.684, 9.857], [8.858, 5.263, 9.64], [4.083, 9.208, 5.788], [4.34, 5.185, 9.871], [1.561, 5.507, 11.461], [9.804, 0.37, 7.022], [9.635, 7.432, 9.147], [4.896, 7.964, 5.064], [0.142, 5.61, 7.424], [4.504, 1.344, 7.787], [7.141, 0.909, 12.461], [3.051, 5.187, 12.043], [0.369, 1.413, 7.727], [4.37, 0.25, 5.365], [4.622, 5.178, 11.48], [9.456, 5.36, 5.068], [1.046, 6.823, 12.285], [3.315, 7.041, 8.37], [1.372, 10.307, 10.939], [5.836, 0.288, 11.735], [8.207, 6.273, 7.215], [3.06, 4.377, 6.123], [7.349, 2.369, 6.812], [6.357, 7.619, 16.545], [9.658, 5.124, 22.322], [6.161, 7.931, 22.378], [7.972, 10.105, 18.311], [0.911, 9.082, 21.947], [9.66, 10.374, 22.324], [7.908, 3.831, 21.952], [6.154, 3.673, 18.394], [0.91, 7.612, 20.556], [0.908, 5.087, 20.364], [2.658, 5.124, 22.318], [2.557, 2.499, 11.946], [7.967, 1.068, 16.975], [2.66, 1.248, 20.848], [2.759, 1.454, 14.877], [7.912, 9.081, 21.951], [6.156, 2.681, 22.379], [6.159, 1.245, 20.853], [0.909, 3.832, 21.946], [7.907, 2.36, 20.565], [7.99, 3.547, 16.572], [2.66, 6.498, 20.848], [7.826, 4.881, 18.24], [4.418, 10.337, 20.366], [6.313, 8.92, 18.249], [2.66, 7.934, 22.374], [4.415, 5.088, 20.366], [4.41, 3.832, 21.949], [4.448, 0.764, 16.849], [2.672, 6.256, 18.678], [0.933, 10.128, 18.264], [7.91, 7.611, 20.562], [0.767, 0.931, 16.675], [8.153, 6.338, 16.758], [7.909, 5.084, 20.368], [2.54, 7.568, 16.702], [9.77, 7.541, 17.241], [2.602, 2.152, 16.882], [4.412, 7.612, 20.56], [9.657, 1.246, 20.851], [2.636, 8.938, 18.3], [2.697, 3.668, 18.395], [0.78, 8.812, 16.605], [6.077, 6.214, 18.49], [7.909, 10.335, 20.369], [6.154, 2.104, 17.025], [6.159, 5.122, 22.325], [9.738, 1.022, 18.749], [3.561, 5.779, 16.416], [0.818, 6.262, 16.733], [0.908, 10.337, 20.364], [9.658, 2.32, 17.168], [9.663, 7.933, 22.374], [4.482, 9.89, 18.287], [4.413, 9.082, 21.949], [0.907, 2.361, 20.557], [0.983, 4.852, 18.214], [2.569, 8.392, 14.647], [6.144, 0.916, 18.736], [9.691, 6.234, 18.772], [6.161, 6.495, 20.852], [4.41, 2.362, 20.559], [9.659, 6.496, 20.85], [6.16, 10.372, 22.327], [2.661, 10.374, 22.317], [9.642, 3.76, 18.529], [2.658, 2.684, 22.372], [4.45, 8.421, 16.664], [4.336, 4.88, 18.212], [2.571, 0.989, 18.63], [9.66, 2.683, 22.376], [9.71, 8.966, 18.673], [8.152, 9.422, 14.737], [6.426, 8.824, 14.88], [9.282, 7.325, 12.089], [8.038, 5.53, 12.673], [2.207, 8.176, 12.868], [4.566, 4.791, 15.222], [4.518, 10.097, 14.796], [3.586, 2.246, 13.432], [6.195, 1.462, 14.98], [8.041, 5.107, 14.907], [0.887, 3.419, 16.669], [4.582, 0.777, 12.644], [1.345, 9.856, 12.49], [9.457, 8.472, 13.95], [8.278, 8.872, 16.579], [6.01, 5.896, 15.425], [4.458, 3.378, 16.556], [0.714, 10.19, 14.681]]}, "run_times": ["melt and quench of 2 cells with the learned potential PET-MAD, 64 runs (162 atoms): 1,924 to 5,153 s each on 4 vCPUs (AMD EPYC, Intel Xeon).", "r²SCAN relaxation, 127 runs (162 atoms): 104 to 951 s each on 16 vCPUs (AMD EPYC, Intel Xeon).", "HSE06 single point, 4 runs (162 atoms): 453 to 1,264 s each on 16 vCPUs (AMD EPYC, Intel Xeon)."]}